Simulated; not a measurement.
{"formula": "ScCoIrGa", "space_group": "F-43m", "property": "orbital make-up of the electronic states", "method": {"name": "r²SCAN, with Löwdin's projections of the states", "program": "our DFT code", "known_error": "In our tests on 61 crystals, our DFT code and VASP agreed within 0.05 eV on a centre and 1 point on a share nine times in ten, but another choice of orbitals often changes a share by 10 to 60% of itself, and typically moves a centre by 0.1 eV, or by 0.3 for an early metal's d and 0.7 for a metal's p."}, "notes": ["Our DFT code projects the states on free atoms' orbitals, made orthogonal by Löwdin's method, and our own script averages over energy, so counts and shares are approximate.", "A shell's centre is the mean energy of the middle 80% of its filled states, over all its element's atoms, and its marks are the means around their 10% and 90% points. Its count includes its share of the bonds, so a formally empty shell has one too.", "Energies are from the Fermi level, and states are counted down to −12 eV, or −17 for Sc 3d, Ga 4s and Ga 4p. A shell may have gaps between its marks, so its centre is a mean and needn't be a level. Weight in a distant band can pull a mark far out, and the centre too.", "Densities of states are of both spins, and are converged to about 5%, except beside narrow peaks and in dips. Those at the Fermi level are averaged over about 0.1 eV, so beside a steep edge they take in its tail.", "The rest of the states lies in shells that aren't named, such as most elements' outer s, or in no orbital, as between the atoms. Most metals' empty p shells aren't projected on, so their neighbours' counts and shares take in part of that weight.", "The d shell of Sc is wide enough to take in part of the neighbours' states, so its weight in the filled states and at the Fermi level can be too high.", "These states are calculated without spin–orbit coupling, which would split Ir 5d.", "The remaining notes are on the crystal's structure and ground state.", "r²SCAN puts the magnetic metals Cr, Fe and Co too low in energy beside many of their compounds, so one that has been made can seem unstable, most of all where that element is among its competing phases.", "r²SCAN can give a metal moments that are too large, or that the real one lacks, and can choose the wrong order."], "caution": "The crystal's structure or ground state is in some doubt; see the notes after the results.", "structure": {"cell": {"a": 6.126}, "sites": [["Sc", "4a", 0, 0, 0], ["Co", "4c", 0.25, 0.25, 0.25], ["Ir", "4d", 0.75, 0.75, 0.75], ["Ga", "4b", 0.5, 0.5, 0.5]], "relaxed_in": "r²SCAN", "starting_structure": "a calculated one from the Open Quantum Materials Database"}, "values": {"filled_shells": {"Sc 3d": {"electrons_per_atom": 2.0, "centre_eV": -2.49, "lower_mark_eV": -5.6, "upper_mark_eV": -0.5}, "Co 3d": {"electrons_per_atom": 7.9, "centre_eV": -1.6, "lower_mark_eV": -3.3, "upper_mark_eV": -0.6}, "Ir 5d": {"electrons_per_atom": 8.1, "centre_eV": -2.77, "lower_mark_eV": -4.5, "upper_mark_eV": -1.2}, "Ga 4s": {"electrons_per_atom": 1.2, "centre_eV": -7.31, "lower_mark_eV": -8.8, "upper_mark_eV": -2.5}, "Ga 4p": {"electrons_per_atom": 2.5, "centre_eV": -3.48, "lower_mark_eV": -5.6, "upper_mark_eV": -0.7}}, "states_at_the_fermi_level_per_eV_per_atom": 0.28, "mean_states_per_eV_per_atom_in_ranges_from_the_fermi_level": {"−1.5 to 0 eV": 1.1, "−0.3 to 0 eV": 0.27, "0 to 0.3 eV": 0.26, "0 to 1.5 eV": 0.33}, "shares_at_the_fermi_level_percent": {"Co 3d": 29, "Sc 3d": 21, "Ir 5d": 20, "Ga 4p": 18, "Ga 4s": 1, "the rest": 11}, "states_at_the_fermi_level_per_eV_per_atom_of_its_element": {"Sc 3d": 0.23, "Co 3d": 0.33, "Ir 5d": 0.23, "Ga 4s": 0.014, "Ga 4p": 0.21}}, "ground_state": {"method": "r²SCAN", "program": "our DFT code", "energy_above_hull_meV_per_atom": 84, "magnetic_order": "antiferromagnetic"}, "notes_on_the_results": {"notes": ["Within 1.5 eV of the Fermi level the density of states, per eV and atom and averaged over about 0.1 eV, is highest (1.77) at −1.00 eV. It stays above half of that from −2.03 to −0.38 eV, which reaches beyond those 1.5 eV. Within 1.5 eV of the Fermi level it is lowest (0.23) at +0.25 eV.", "The remaining notes are on the crystal's structure and ground state.", "In its magnetic order, a distortion strains the crystal by up to 0.8%, which is averaged out in the structure that is given."]}, "run_times": {"this_property": ["Our DFT code, r²SCAN single point with density of states (16 atoms, 7×7×7 k-mesh, 12×12×12 k-mesh for the density of states, spin-polarised): 3.4 min on 16 vCPUs (AMD EPYC)."]}}